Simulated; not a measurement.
{"formula": "MgCd4Te5", "space_group": "R3m", "property": "Seebeck coefficient against doping and temperature", "of": {"carriers": "electrons"}, "method": {"name": "Boltzmann equation at a constant relaxation time, on HSE06's bands with spin–orbit coupling, as our own script fitted them to its levels and r²SCAN's", "program": "The DFT code and BoltzTraP2 26.3.1", "known_error": "In our only tests with gaps over 1 eV in r²SCAN, on three oxides and TiCoSb, whose gaps reach 2.2 eV, it fell short of all 14 measured coefficients, typically by a third. Our checks add no k-points between the lines that a note describes, so a value can occasionally be off by several times what they show, above all where many bands cross near an edge, as in a supercell."}, "notes": ["Each mass is that of one parabolic band with as many electrons and the same conductivity or Seebeck coefficient.", "The values without an axis are for grains of all orientations side by side.", "While one sign of carrier conducts, the coefficient depends on how the relaxation time changes with energy, and not on its length. The second set of values has scattering in proportion to the density of states, which in doped crystals missed measurements by more, nearly always falling short, and sometimes had the wrong sign.", "The highest power factor is sought among the dopings of 10¹⁷ to 10²¹ per cm³ that give the coefficient the carriers' own sign, and leave the Fermi level within 0.5 eV of the gap.", "Doping only moves the Fermi level in the static crystal's bands, which is crude at 10²¹ per cm³. Phonon drag and polarons are left out, and whether the crystal can be so doped or so heated isn't calculated.", "The remaining notes are on the crystal's structure and ground state.", "The gap in r²SCAN+rVV10 is typically 20 to 30% too narrow, by our tests.", "With spin–orbit coupling a gap in r²SCAN+rVV10 is usually too narrow, so it needn't be nearer the real one than the gap without."], "caution": "Some of these results are doubtful; see the notes after them.", "values": {"net_doping_per_cm3": [1e+18, 1e+19, 1e+20, 1e+21], "seebeck_coefficient_microvolt_per_K": {"300 K": [-222, -76, -18, null], "600 K": [-312, -137, -36, null], "900 K": [-367, -183, -57, null]}, "seebeck_coefficient_with_scattering_by_density_of_states_microvolt_per_K": {"300 K": [-175, -42, 0, null], "600 K": [-256, -87, -3, null], "900 K": [-306, -124, -9, null]}, "seebeck_coefficient_by_axis_microvolt_per_K": {"a": {"300 K": [-222, -76, -22, null], "600 K": [-312, -138, -43, null], "900 K": [-369, -185, -64, null]}, "c": {"300 K": [-222, -75, -5, null], "600 K": [-310, -135, -17, null], "900 K": [-363, -177, -35, null]}}, "conductivity_over_relaxation_time_1e18_per_ohm_m_s": {"300 K": [0.23, 2.0, 13, null], "600 K": [0.21, 1.9, 12, null], "900 K": [0.19, 1.8, 12, null]}, "conductivity_over_relaxation_time_by_axis_1e18_per_ohm_m_s": {"a": {"300 K": [0.23, 2.1, 14, null], "600 K": [0.22, 2.0, 14, null], "900 K": [0.2, 1.9, 13, null]}, "c": {"300 K": [0.21, 1.9, 10, null], "600 K": [0.19, 1.8, 9.7, null], "900 K": [0.18, 1.6, 9.2, null]}}, "undoped_seebeck_coefficient_microvolt_per_K": {"900 K": -594}, "undoped_seebeck_coefficient_with_scattering_by_density_of_states_microvolt_per_K": {"900 K": -840}, "undoped_seebeck_coefficient_by_axis_microvolt_per_K": {"a": {"900 K": -542}, "c": {"900 K": -725}}, "undoped_conductivity_over_relaxation_time_1e18_per_ohm_m_s": {"900 K": 0.00035}, "undoped_conductivity_over_relaxation_time_by_axis_1e18_per_ohm_m_s": {"a": {"900 K": 0.00037}, "c": {"900 K": 0.0003}}, "undoped_carriers_of_each_sign_per_cm3": {"900 K": 1500000000000000.0}, "fermi_level_above_the_conduction_band_bottom_eV": {"300 K": [0.01, 0.13, 0.49, null], "600 K": [-0.05, 0.11, 0.48, null], "900 K": [-0.14, 0.08, 0.47, null]}, "conductivity_mass_in_electron_masses": {"300 K": [0.12, 0.14, 0.22, null], "600 K": [0.14, 0.15, 0.23, null], "900 K": [0.15, 0.16, 0.24, null]}, "seebeck_mass_in_electron_masses": {"300 K": [0.12, 0.12, 0.13, null], "600 K": [0.12, 0.12, 0.13, null], "900 K": [0.12, 0.13, 0.14, null]}, "highest_power_factor_over_relaxation_time_1e10_W_per_m_K2_s": {"300 K": 1.3, "600 K": 3.6, "900 K": 6.3}, "doping_at_that_power_factor_per_cm3": {"300 K": 3e+18, "600 K": 1e+19, "900 K": 2e+19}, "seebeck_coefficient_at_that_power_factor_microvolt_per_K": {"300 K": -136, "600 K": -139, "900 K": -144}, "gap_of_these_bands_eV": 1.5}, "structure": {"cell": {"a": 4.601, "c": 56.287}, "sites": [["Mg", "3a", 0, 0, 0], ["Cd", "3a", 0, 0, 0.1998], ["Cd", "3a", 0, 0, 0.3991], ["Cd", "3a", 0, 0, 0.6001], ["Cd", "3a", 0, 0, 0.7995], ["Te", "3a", 0, 0, 0.1496], ["Te", "3a", 0, 0, 0.3488], ["Te", "3a", 0, 0, 0.5499], ["Te", "3a", 0, 0, 0.7493], ["Te", "3a", 0, 0, 0.9504]], "relaxed_in": "r²SCAN+rVV10", "starting_structure": "a calculated one from the Alexandria database"}, "ground_state": {"method": "r²SCAN+rVV10", "program": "dft", "energy_above_hull_meV_per_atom": 1, "magnetic_order": "none"}, "notes_on_the_results": {"notes": ["The bands are r²SCAN's, corrected by a fit to HSE06's own levels at 34 k-points. Near the edges the fit misses a point that is left out of it by about 1 meV, on average.", "The bands have a gap of 1.50 eV, against a gap of 1.18 eV in r²SCAN with spin–orbit coupling.", "The sums count the calculated bands' states within 1.2 eV of the band edges, with BoltzTraP2's limit on the Fermi function's argument (fd._FD_XMAX) set to 60. For the second set, our script finds the mean squared velocity at each energy in bins of 0.005 meV, on up to eight randomly shifted k-meshes.", "BoltzTraP2 interpolated the bands from 179 k-points that symmetry leaves distinct, and misses further points near the edges by about 1 meV. The crystal's lattice planes lie up to 18.8 Å apart, so each k-point near a band edge was put on a line of 16 across the zone, at right angles to those planes. As a check, the sums were repeated with lines of half as many, and with a Fourier series that is smoother from one line to the next, each time with other random shifts. That changes the given tables of Seebeck coefficients and conductivities by 2% or less, with a coefficient's size taken as at least 86 μV/K and at most 500.", "The undoped values hang on the gap, and the coefficient above all on the assumption that electrons and holes have the same relaxation time. At 900 K they hold only for a perfect crystal, since a real one's defects can outnumber so few carriers. At 300 and 600 K so few carriers cross the gap that they aren't given.", "A null Seebeck coefficient at one doping is where the Fermi level would lie over 0.5 eV beyond the gap, which wasn't calculated."]}, "run_times": {"this_property": ["r²SCAN single point, 2 runs (10 atoms): 10 s (25 k-points) and 19 s (128 k-points) on 4 vCPUs (AMD EPYC).", "r²SCAN single point with band energies, 2 runs (10 atoms, 25 k-points): 15 s (bands at 7 k-points) and 26 s (bands at 35 k-points) on 4 vCPUs (AMD EPYC).", "r²SCAN+SOC single point with band energies, 6 runs (10 atoms, 25 k-points): from 17 s (bands at 8 k-points) to 2.1 min (bands at 69 k-points) on 16 vCPUs, summing to 5.8 min.", "r²SCAN+SOC single point with band energies (10 atoms, 25 k-points, bands at 4 k-points): 27 s on 4 vCPUs (AMD EPYC).", "Gaussian-process model of a hybrid's correction to the bands, 3 runs: 1 to 2 s each on 4 vCPUs (AMD EPYC), summing to 4 s.", "HSE06+SOC single point with band energies, 4 runs (10 atoms, 16 k-points, light settings): from 2.1 min (bands at 6 k-points) to 5.7 min (bands at 9 k-points) on 32 vCPUs (AMD EPYC), summing to 13 min.", "BoltzTraP2, band interpolation and Boltzmann transport, 3 runs (10 atoms, 28 bands): from 49 s (179 irreducible k-points) to 59 s (107 irreducible k-points) on 4 vCPUs (AMD EPYC), summing to 2.6 min.", "Together these used 8.6 vCPU-hours."]}}